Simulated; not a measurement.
{"formula": "RbLi2PSe4", "space_group": "I-42m", "property": "Bader charges", "method": {"name": "r²SCAN+rVV10, with Bader's analysis of the density", "program": "our DFT code", "known_error": "In our tests on over 100 crystals, our DFT code's and VASP's mean charges of an element differed by 0.01 e in the median, and by about 0.3 e at most, in perchlorates, where our DFT code's match a calculation with all the electrons."}, "notes": ["A Bader charge is not an oxidation state: in a salt it's usually smaller, and in an alloy it also counts how the atoms share the space.", "Our own script averages the atoms' charges, and gives any maximum of the density on a bond between two like atoms of a non-metal or metalloid to those atoms.", "The remaining notes are on the crystal's structure and ground state.", "The gap in r²SCAN+rVV10 is typically 20 to 30% too narrow, by our tests."], "values": {"mean_charges_e": {"Rb": 0.78, "Li": 0.9, "P": 0.58, "Se": -0.79}, "mean_basin_volumes_Å3": {"Rb": 25.5, "Li": 4.3, "P": 14.8, "Se": 38.6}}, "structure": {"cell": {"a": 6.906, "c": 8.525}, "sites": [["Rb", "2a", 0, 0, 0], ["Li", "4d", 0, 0.5, 0.25], ["P", "2b", 0, 0, 0.5], ["Se", "8i", 0.1859, 0.1859, 0.3518]], "relaxed_in": "r²SCAN+rVV10", "starting_structure": "a calculated one from the Alexandria database"}, "ground_state": {"method": "r²SCAN+rVV10", "program": "our DFT code", "energy_above_hull_meV_per_atom": 4, "magnetic_order": "none"}, "run_times": {"this_property": ["Our DFT code, r²SCAN+rVV10 single point with Bader charges (8 atoms, 192 k-points): 28 s on 4 vCPUs (AMD EPYC)."]}}